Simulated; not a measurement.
{"formula": "Na2InCl5", "space_group": "Cmcm", "property": "Bader charges", "method": {"name": "r²SCAN+rVV10, with Bader's analysis of the density", "program": "our DFT code", "known_error": "In our tests on over 100 crystals, our DFT code's and VASP's mean charges of an element differed by 0.01 e in the median, and by about 0.3 e at most, in perchlorates, where our DFT code's match a calculation with all the electrons."}, "notes": ["A Bader charge is not an oxidation state: in a salt it's usually smaller, and in an alloy it also counts how the atoms share the space.", "Our own script averages the atoms' charges, and gives any maximum of the density on a bond between two like atoms of a non-metal or metalloid to those atoms.", "The remaining notes are on the crystal's structure and ground state.", "The gap of a halide in r²SCAN+rVV10 is typically 25 to 35% too narrow, by our tests."], "structure": {"cell": {"a": 5.311, "b": 13.129, "c": 12.726}, "sites": [["Na", "8f", 0, 0.1533, 0.0711], ["In", "4c", 0, 0.8142, 0.25], ["Cl", "4c", 0, 0.2867, 0.25], ["Cl", "8f", 0, 0.0535, 0.6155], ["Cl", "8f", 0, 0.3149, 0.6037]], "relaxed_in": "r²SCAN+rVV10", "starting_structure": "a calculated one from the Alexandria database"}, "values": {"mean_charges_e": {"Na": 0.89, "In": 1.75, "Cl": -0.7}, "mean_basin_volumes_Å3": {"Na": 9.5, "In": 13.9, "Cl": 34.2}}, "ground_state": {"method": "r²SCAN+rVV10", "program": "our DFT code", "energy_above_hull_meV_per_atom": 55, "magnetic_order": "none"}, "notes_on_the_results": {"notes": ["The basins leave out 8% of the cell, where the density is under 0.001 electrons per bohr³."]}, "run_times": {"this_property": ["Our DFT code, r²SCAN+rVV10 single point with Bader charges (16 atoms, 80 k-points): 23 s on 4 vCPUs (AMD EPYC)."]}}